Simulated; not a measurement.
{"formula": "Ba2ZnN2", "space_group": "I4/mmm", "property": "lattice thermal conductivity", "of": {"temperature_K": 300}, "method": {"name": "the phonons' Boltzmann equation with three-phonon, four-phonon and isotope scattering, and wave-like tunnelling between branches, on forces from r²SCAN", "program": "The DFT code, phono3py 4.13 and FourPhonon 1.3, with our own scripts for the force constants", "known_error": "In our test of r²SCAN near 300 K on 7 crystals with such strongly damped phonons, it was typically a factor of 1.4 from the measured value, and mostly too low."}, "notes": ["The conductivity is a mean over directions, for the perfect lattice as it is at 0 K, whether or not that survives to this temperature.", "The force constants were fitted to the forces in 102 randomly displaced supercells, with Born charges found by perturbation theory with r²SCAN.", "The strongest bonds set the cubic forces' share, which says little of a loosely held atom.", "The carriers' medians are weighted by the heat that each mode carries, and that of the free path needn't be the product of the other two. These medians follow whichever modes still carry the heat, so more scattering can raise them.", "Branches are counted from the lowest at each wavevector.", "The phonons' mesh has 2,890 wavevectors, and a listed mode's share of the heat is that of all its equivalent wavevectors together. The modes nearest Γ also stand for the longer waves that the mesh misses, so their shares, and those of the lowest frequencies, depend on the mesh. The four-phonon rates are sampled at random, so the lifetime and share of a mode that is scattered mostly that way can be far off.", "Tunnelling between branches is in the conductivity, and is left out of the shares of the heat and of the medians.", "The grains' walls are taken to scatter every phonon. The values by axis within one grain have the bulk crystal's tunnelling.", "Wavevectors q are in the reciprocal axes of the conventional cell."], "caution": "Some of these results are doubtful; see the notes after them.", "structure": {"cell": {"a": 4.175, "c": 12.904}, "sites": [["Ba", "4e", 0, 0, 0.3444], ["Zn", "2a", 0, 0, 0], ["N", "4e", 0, 0, 0.1409]], "relaxed_in": "r²SCAN", "starting_structure": "a measured one from the Crystallography Open Database"}, "values": {"conductivity_W_per_m_K": 2.8, "conductivity_by_axis_W_per_m_K": {"a": 2.6, "b": 2.6, "c": 3.2}, "isotopically_pure_conductivity_W_per_m_K": 2.8, "conductivity_in_100_nm_grains_W_per_m_K": 2.3, "conductivity_by_axis_within_one_100_nm_grain_W_per_m_K": {"a": 2.1, "b": 2.1, "c": 2.6}, "frequency_below_which_heat_is_carried_in_100_nm_grains_cm-1": {"50%": 72, "90%": 275}, "percent_of_heat_by_the_lowest_three_branches_in_100_nm_grains": 53, "lattice_thermal_diffusivity_mm2_per_s": 1.7, "isochoric_heat_capacity_MJ_per_m3_K": 1.63, "heat_carriers": {"median_free_path_nm": 8.0, "median_speed_km_per_s": 2.2, "median_lifetime_ps": 4.1, "percent_of_heat_capacity_that_carries_half_the_heat": 4.3}, "frequency_below_which_heat_is_carried_cm-1": {"50%": 59, "90%": 264}, "percent_of_heat_by_frequency_cm-1": {"0 to 50": 42, "50 to 100": 29, "100 to 150": 12, "150 to 200": 3, "200 to 250": 3, "250 to 300": 6, "300 to 350": 3, "over 350": 3}, "percent_of_heat_by_branch": {"1": 25, "2": 19, "3": 17, "4": 7, "5": 3, "6": 1, "7 to 15": 28}, "modes_that_carry_the_most_heat": [{"branch": 3, "at": "q = (1/17, 0, 1/5)", "equivalent_wavevectors": 8, "frequency_cm-1": 29, "speed_km_per_s": 4.3, "lifetime_ps": 25, "percent_of_heat": 2.9}, {"branch": 3, "at": "q = (1/17, 0, 0)", "equivalent_wavevectors": 4, "frequency_cm-1": 19, "speed_km_per_s": 4.0, "lifetime_ps": 39, "percent_of_heat": 2.2}, {"branch": 1, "at": "q = (1/17, 1/17, 1/5)", "equivalent_wavevectors": 8, "frequency_cm-1": 17, "speed_km_per_s": 2.2, "lifetime_ps": 82, "percent_of_heat": 2.1}, {"branch": 1, "at": "q = (1/17, 0, 0)", "equivalent_wavevectors": 4, "frequency_cm-1": 7, "speed_km_per_s": 1.6, "lifetime_ps": 250, "percent_of_heat": 2.1}, {"branch": 2, "at": "q = (1/17, 1/17, 0)", "equivalent_wavevectors": 4, "frequency_cm-1": 16, "speed_km_per_s": 2.3, "lifetime_ps": 140, "percent_of_heat": 2.1}, {"branch": 3, "at": "q = (0, 0, 1/5)", "equivalent_wavevectors": 2, "frequency_cm-1": 26, "speed_km_per_s": 5.0, "lifetime_ps": 37, "percent_of_heat": 1.8}, {"branch": 2, "at": "q = (1/17, 0, 1/5)", "equivalent_wavevectors": 8, "frequency_cm-1": 17, "speed_km_per_s": 2.6, "lifetime_ps": 25, "percent_of_heat": 1.1}, {"branch": 1, "at": "q = (1/17, 1/17, 0)", "equivalent_wavevectors": 4, "frequency_cm-1": 10, "speed_km_per_s": 1.5, "lifetime_ps": 120, "percent_of_heat": 0.8}], "heat_capacity_weighted_anharmonic_linewidth_percent_of_frequency": 4.4, "cubic_forces_at_classical_thermal_displacements_percent_of_harmonic": 21, "four_phonon_percent_of_heat_carrying_phonons_scattering": 15, "tunnelling_percent_of_conductivity": 7}, "ground_state": {"method": "r²SCAN", "program": "dft", "energy_above_hull_meV_per_atom": 0, "magnetic_order": "none"}, "notes_on_the_results": {"notes": ["The conductivity would be 24% higher without four-phonon scattering, and 1% lower in the relaxation-time approximation.", "Our own correction for the longest sound waves, which phono3py's mesh samples poorly, gives 7% of the conductivity.", "Tunnelling isn't calculated again for the mean values without four-phonon scattering, with one isotope of each element and in grains, but is held at 0.18 W/(m K).", "By the fitted force constants, the lowest optical mode at Γ is 80 cm⁻¹, moving the atoms mostly perpendicular to c, with 94% of its kinetic energy on Ba; and the lowest mode of the waves that double the cell, at the zone-boundary point q = (0, 0, 1), is 34 cm⁻¹, moving the atoms mostly perpendicular to c, with 92% of its kinetic energy on Ba. Under 40 cm⁻¹ the fit can be off by tens of cm⁻¹, and can hide a weak instability.", "At 300 K its phonons are strongly damped. Heat then also shifts their frequencies, which is left out, and can change the value by a third or more.", "A separate calculation of its harmonic spectrum, by frozen waves, found no imaginary mode at its own wavevectors.", "The remaining notes are on the crystal's structure and ground state.", "At its size, the gap in r²SCAN is typically 20 to 40% too narrow, by our tests, and can be under half the real one."]}, "run_times": {"this_property": ["Drawing of randomly displaced supercells: 1 s on 4 vCPUs (AMD EPYC).", "r²SCAN single point, 102 runs: from 12 s (20 atoms, 12 k-points) to 31 s (30 atoms, 12 k-points) on 4 vCPUs (AMD EPYC), summing to 34 min.", "r²SCAN single point, 4 runs (30 atoms): from 18 s (3×3×3 k-mesh) to 21 s (36 k-points) on 16 vCPUs (AMD EPYC), summing to 77 s.", "r²SCAN DFPT permittivity and Born charges with their ground state (5 atoms, 400 k-points, further k-points of its own for the field's response): 16 s on 16 vCPUs (AMD EPYC).", "phono3py and FourPhonon, phonon Boltzmann transport with three-phonon scattering and randomly sampled four-phonon processes, after a fit of force constants to given forces (5 atoms, 2,890 three-phonon q-points): 2.2 min on 16 vCPUs (AMD EPYC).", "Together these used 3.3 vCPU-hours."]}}